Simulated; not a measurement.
{"formula": "KTlB2Cl8", "space_group": "R-3", "property": "relaxed structure and formation energy", "method": {"name": "r²SCAN+rVV10", "program": "our DFT code"}, "notes": ["A learned potential took the relaxation's first steps, and DFT finished it. No distortion of lower symmetry was looked for, except any that an order of spins or orbitals brings, so the crystal may be unstable against one.", "The values with spin–orbit coupling rest on a further run, with no atom moved. All the others leave it out. In our tests on six compounds, our DFT code and VASP differed by 0.01 eV per atom on average in the coupling's effect on the formation energy.", "The hull is built from a list of measured and predicted phases of these elements, in the same method. Most of those were relaxed by a learned potential and then loosely by DFT, which in a few left the potential's cell as it was.", "Without spin–orbit coupling, which lowers free atoms of Tl, Pb, Bi and Po, the cohesive energy is too high.", "A label such as Cl1 counts that element's sites, in the structure's order.", "The formation energy is relative to bcc K, hcp Tl, α-rhombohedral B and Cl₂ molecules.", "Our list of phases has no other structure of this formula, so none was compared.", "Without spin–orbit coupling, the gap in r²SCAN+rVV10 of a halide of Tl or Pb is typically about 10% too narrow.", "With spin–orbit coupling a gap in r²SCAN+rVV10 is usually too narrow, so it needn't be nearer the real one than the gap without."], "structure": {"cell": {"a": 6.244, "c": 26.684}, "sites": [["K", "3a", 0, 0, 0], ["Tl", "3b", 0, 0, 0.5], ["B", "6c", 0, 0, 0.2413], ["Cl", "6c", 0, 0, 0.1722], ["Cl", "18f", 0.0247, 0.4274, 0.932]], "relaxed_in": "r²SCAN+rVV10", "before_relaxation": {"source": "a calculated one from the Alexandria database", "space_group": "R-3", "cell": {"a": 6.45, "c": 28.184}, "sites": [["K", "3a", 0, 0, 0], ["Tl", "3b", 0, 0, 0.5], ["B", "6c", 0, 0, 0.2434], ["Cl", "6c", 0, 0, 0.1776], ["Cl", "18f", 0.0324, 0.4345, 0.9321]]}}, "values": {"formation_energy_eV_per_atom": -1.408, "energy_above_hull_meV_per_atom": 0, "cohesive_energy_eV_per_atom": 3.61, "band_gap_eV": 5.85, "gap_is_direct": true, "least_direct_gap_eV": 5.85, "density_g_per_cm3": 3.03, "volume_Å3_per_atom": 25.02, "magnetic_order": "none", "formation_energy_with_spin_orbit_eV_per_atom": -1.391, "band_gap_with_spin_orbit_eV": 5.17, "least_direct_gap_with_spin_orbit_eV": 5.21, "dimensions_of_bonding": 3, "is_polar": false, "nearest_neighbours_Å": {"B–Cl": 1.85, "K–Cl": 3.17, "Tl–Cl": 3.31}, "neighbours": {"K": "6 Cl at 3.17 Å [KCl₆ octahedron]", "Tl": "12 Cl (6 at 3.31 and 6 at 3.61 Å) [distorted TlCl₁₂ cuboctahedron]", "B": "4 Cl (1 at 1.85 and 3 at 1.86 Å)", "Cl1": "1 B at 1.85 Å and 3 Tl at 3.61 Å", "Cl2": "1 B at 1.86 Å, 1 K at 3.17 Å and 1 Tl at 3.31 Å"}, "lowest_mixture_of_other_formulas": [{"formula": "KBCl4", "space_group": "I-42m", "share_of_atoms": 0.5, "formation_energy_eV_per_atom": -1.591, "structure_is_from": "our own calculations"}, {"formula": "TlBCl4", "space_group": "P2/c", "share_of_atoms": 0.5, "formation_energy_eV_per_atom": -1.22, "structure_is_by_analogy": true}], "energy_above_that_mixture_meV_per_atom": -2}, "notes_on_the_results": {"notes": ["Through its 12 Cl, Tl shares edges with 6 Tl and 6 B. Through its 4 Cl, B shares edges with 3 Tl. That count leaves out K.", "The relaxed crystal is itself among the listed phases, one from Alexandria.", "No moments survive from a start with parallel spins.", "The band gap is direct, at the zone-boundary point k = (0, 0.5, 1). The conduction bands are as low at a point near k = (0.02, 0.36, 0.79), to within 0.01 eV. Here k is in the reciprocal axes of the conventional cell."], "on_the_method": {"known_error": "On compounds with a large volume per atom in our tests, it missed measured formation enthalpies by 0.06 eV per atom and volumes by 1.7% on average. Its competing phases and elements may have used any of our builds. Put on one zero, their energies agreed within 0.13 meV per atom in nine of ten, but about one magnetic run in fifty ended in another state."}}, "run_times": {"relaxation_and_ground_state": ["The learned potential PET-MAD, first guess at the structure, which DFT may not use (12 atoms): 10 s on 4 vCPUs (Intel Xeon).", "Our DFT code, r²SCAN+rVV10 single point, 2 runs (12 atoms): 10 s (25 k-points) and 13 s (32 k-points, spin-polarised) on 4 vCPUs (Intel Xeon).", "Our DFT code, r²SCAN+rVV10 relaxation, 2 runs (12 atoms): 6 s (196 k-points, 2 steps) and 15 s (32 k-points, 7 steps) on 16 vCPUs (Intel Xeon).", "Our DFT code, r²SCAN+rVV10 single point with band energies, 2 runs (12 atoms, 32 k-points): 7 s (bands at 39 k-points) and 13 s (bands at 52 k-points) on 16 vCPUs (Intel Xeon).", "Our DFT code, r²SCAN+rVV10 single point with band energies (12 atoms, 32 k-points, bands at 15 k-points): 15 s on 4 vCPUs (Intel Xeon).", "Our DFT code, r²SCAN+rVV10+SOC single point with band energies, 2 runs (12 atoms, 25 k-points): 9 s (bands at 10 k-points) and 9 s (with a search for the band edges over many further k-points) on 16 vCPUs (Intel Xeon).", "Together these used 19 vCPU-minutes."]}}